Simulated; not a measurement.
{"formula": "BiIn3S6", "space_group": "P2_1/m", "property": "surface energy and band edges", "of": {"face": "(1 0 0)", "termination": "In, with S at 0.41 Å and 2 S at 1.84 Å beneath it as cut"}, "method": {"name": "r²SCAN+rVV10 on a slab", "program": "dft"}, "notes": ["The cut isn't flat, but goes round some atoms.", "The cut breaks 8.3 In–S (2.67 Å) bonds per nm², for the two new faces together.", "The slab is bare and stoichiometric. A learned potential (PET-OMat) chose its cut and starting positions, from which r²SCAN+rVV10 relaxed it.", "The values leave out spin–orbit coupling.", "The remaining notes are on the crystal's structure and ground state.", "Without spin–orbit coupling, the gap in r²SCAN+rVV10 of a compound of Pb, Bi or Po can be far wider than the real one, as it is in PbTe and Bi₂Te₃.", "With spin–orbit coupling a gap in r²SCAN+rVV10 is usually too narrow, so it needn't be nearer the real one than the gap without."], "caution": "Some of these results are doubtful; see the notes after them.", "values": {"surface_energy_J_per_m2": null, "ionisation_energy_eV": null, "electron_affinity_eV": null}, "structure": {"cell": {"a": 10.711, "b": 3.869, "c": 12.47, "beta": 116.81}, "sites": [["Bi", "2e", 0.1004, 0.25, 0.4104], ["In", "2e", 0.2775, 0.25, 0.7884], ["In", "2e", 0.4703, 0.25, 0.3624], ["In", "2e", 0.8807, 0.25, 0.0341], ["S", "2e", 0.0267, 0.25, 0.763], ["S", "2e", 0.1518, 0.25, 0.1072], ["S", "2e", 0.4869, 0.25, 0.7484], ["S", "2e", 0.6606, 0.25, 0.5795], ["S", "2e", 0.664, 0.25, 0.0651], ["S", "2e", 0.8494, 0.25, 0.4053]], "relaxed_in": "r²SCAN+rVV10", "starting_structure": "a calculated one from the Alexandria database", "slab": {"atoms": 40, "thickness_A": 19.1, "surface_cell": {"a": 3.87, "b": 12.47, "gamma": 90.0}}}, "ground_state": {"method": "r²SCAN+rVV10", "program": "dft", "energy_above_hull_meV_per_atom": 25, "magnetic_order": "none"}, "notes_on_the_results": {"notes": ["More than 3.5 Å below the face, neighbouring atoms move 0.9 Å against each other as the slab relaxes, so it may no longer be a piece of this crystal. So its figures are unreliable, and none is given as a value."], "on_the_method": {"known_error": "None applies, since it gives no value."}}, "run_times": {"this_property": ["The learned potential PET-OMat, first guess at the structure, which DFT may not use (20 atoms): 12 s on 4 vCPUs (AMD EPYC).", "The learned potential PET-OMat, screening and relaxations of candidate slabs, 3 runs (at most 128 atoms): from 96 s (1 face) to 5.6 min (12 faces) on 16 vCPUs (Intel Xeon), summing to 8.9 min.", "r²SCAN+rVV10 relaxation in a fixed cell (40 atoms, 10 k-points, cell with vacuum, 11 steps): 5 s on one H100 GPU.", "r²SCAN+rVV10 relaxation in a fixed cell, 6 runs (cell with vacuum): from 22 s (40 atoms, 5 k-points, 8 steps) to 98 s (60 atoms, 12 k-points, 8 steps) on 16 vCPUs, summing to 5.0 min.", "r²SCAN+rVV10 single point, 8 runs: from 11 s (20 atoms, 36 k-points) to 1.8 min (60 atoms, 16 k-points, cell with vacuum) on 4 vCPUs, summing to 6.5 min.", "r²SCAN+rVV10 single point, 4 runs (12 k-points, cell with vacuum): from 21 s (40 atoms) to 35 s (60 atoms) on 16 vCPUs (AMD EPYC), summing to 1.8 min.", "r²SCAN+rVV10 single point with band energies, 3 runs (60 atoms, cell with vacuum): from 68 s (12 k-points, bands at 21 k-points) to 85 s (16 k-points, bands at 15 k-points) on 16 vCPUs (AMD EPYC), summing to 3.9 min.", "r²SCAN+rVV10 single point with band energies (20 atoms, 18 k-points, bands at 1 k-point): 7 s on 4 vCPUs (AMD EPYC).", "HSE06 single point with band energies (20 atoms, 18 k-points, bands at 6 k-points): 41 s on 16 vCPUs (AMD EPYC).", "HSE06 single point, 2 runs (40 atoms, 4 k-points, cell with vacuum): 7.3 to 7.6 min each on 16 vCPUs (AMD EPYC).", "Together these used 9.8 vCPU-hours and 5 s of an H100.", "These runs were for 4 cuts of its faces together."]}}